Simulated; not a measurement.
{"formula": "CuC2N3", "space_group": "Cmcm", "property": "point defect", "of": {"defect": "P on N's site", "site": ["N", "8f", 0, 0.1197, 0.1059]}, "method": {"name": "r²SCAN+rVV10 supercell at one k-point, searched from several starting structures in PBEsol, corrected for its size, and set against HSE06's band edges", "program": "VASP 6.6.1, with our DFT code for the band edges and the permittivity, and pydefect 0.10.1 for the correction", "known_error": "This sort of defect wasn't checked systematically, but donors' levels deeper than 0.1 eV were 0.4 eV from measured ones on average, and anion vacancies' 0.6 eV; formation energies were 0.5 eV off for Schottky and Frenkel pairs, nearly all in halides, and a like calculation of neutral oxygen vacancies was 0.8 eV off."}, "notes": ["Charges from +2 to −2 were calculated, in a supercell of 108 atoms whose images lie 10.1 Å apart. There, at one mean-value k-point, away from Γ, VASP relaxed 15 defect structures with PBEsol, and then, with r²SCAN+rVV10, the best at each charge that the defect held. A relaxation stops, often at its first step in the second functional, once it is predicted to gain under 4 meV more in the first or 8 meV in the second, and that gain is counted. One that runs out of steps may have up to 50 meV left. The size correction (after Kumagai and Oba) uses a static permittivity of 4.1 to 8.4 by axis. Of two sites it is on the one that is lowest at a charge of 0, by 0.01 eV in PBEsol. Its other charges were started only there, and on another site its levels may differ.", "An electron that might trap itself beside it wasn't sought. Only the nearest neighbours are listed, so longer bonds may be left out.", "The remaining notes are on the crystal's structure and ground state.", "The gap in r²SCAN+rVV10 is typically 20 to 30% too narrow, by our tests."], "caution": "Some of these results are doubtful; see the notes after them.", "values": {"stable_charges": null, "transition_levels": null, "formation_energy_with_fermi_level_at_valence_band_top_eV": null, "formation_energy_with_fermi_level_in_mid_gap_eV": null}, "structure": {"cell": {"a": 3.37, "b": 5.791, "c": 15.611}, "sites": [["Cu", "4a", 0, 0, 0], ["C", "8f", 0, 0.1842, 0.1767], ["N", "4c", 0, 0.2846, 0.25], ["N", "8f", 0, 0.1197, 0.1059]], "relaxed_in": "r²SCAN+rVV10", "starting_structure": "a calculated one from the Materials Cloud three-dimensional crystals database, as copied in the data set Massive Atomic Diversity"}, "ground_state": {"method": "r²SCAN+rVV10", "program": "our DFT code", "energy_above_hull_meV_per_atom": 346, "magnetic_order": "none"}, "notes_on_the_results": {"notes": ["The band edges are HSE06's, by our DFT code, 3.4 eV apart. Aligned by the mean electrostatic potential, HSE06's valence-band top lies 0.74 eV below r²SCAN+rVV10's, and its conduction-band bottom 0.36 eV above r²SCAN+rVV10's, whose gap is 2.30 eV with the supercell's settings. Unless it is said below, a deep level stays put while those edges move, so its depth changes by that edge's shift.", "The defect's levels aren't settled, since at a charge of −2 the whole cell rearranged. Started from the same rearrangement, the perfect supercell gains nothing that matters in PBEsol, so the rearrangement is the defect's own, and reaches too far for this cell.", "The study goes on without counting those runs of the defect, so none of the numbers below is settled. That leaves no calculated state at a charge of −2, though one there may be stable. It may lie far lower, so any formation energy below may be far too high, and any charge beyond those that were calculated is a guess. As the Fermi level rises through the gap, the defect's charge goes from +1 to 0, then −1. (+1/0) lies 0.74 eV above the valence-band top and 2.66 eV below the conduction-band bottom. (0/−1) lies 3.22 eV above the valence-band top and 0.18 eV below the conduction-band bottom.", "At a charge of 0, it has 1 C at 1.60 Å and 3 Cu at 2.24 to 2.41 Å, where N had 1 C at 1.17 Å and 1 Cu at 1.79 Å, and lies 0.7 Å off the site, and one Cu atom has moved 1.1 Å off its site. At a charge of −1, with one unpaired electron and 53% of the atoms' spin on one C, it has 1 C at 1.64 Å and 3 Cu at 2.19 to 2.31 Å, where N had 1 C at 1.17 Å and 1 Cu at 1.79 Å, and lies 0.7 Å off the site, and one Cu atom has moved 1.1 Å off its site. At a charge of +1, with one unpaired electron and 59% of the atoms' spin on two Cu, one P and two N, it has 1 C at 1.63 Å and 3 Cu at 2.22 to 2.41 Å, where N had 1 C at 1.17 Å and 1 Cu at 1.79 Å, and lies 0.9 Å off the site, and one Cu atom has moved 1.0 Å off its site.", "Formation energy, not settled: 2.69 eV with the Fermi level in mid-gap (1.96 eV at the valence-band top and 2.51 eV at the conduction-band bottom), with chemical potentials, counted from the elements at 0 K, of −1.31 eV for P and 0.00 eV for N, in equilibrium with elemental Cu and solid CuPN₂ from the Materials Project. By these energies the crystal can't form from N₂ at 1000 K and 1 bar (−1.03 eV for N), so, of the growths that its competing phases allow, the one that needs the least of that gas is taken, whether or not it is the best. These energies put the crystal 322 meV per atom above its competing phases of other formulas, so it is taken as level with them, which narrows the chemical potentials' range or fixes them.", "At a charge of +1 the defect can capture an electron from the conduction-band bottom, which frees 2.66 eV. Its luminescence isn't settled, since its levels aren't, so these numbers are only for information. The atoms then move, by 5.7 amu^½ Å in mass-weighted distance, and give 0.24 eV to phonons, so the emission peaks at 2.43 eV. Of that relaxation, 0.09 eV is the correction for the cell's size, mostly for the ions' polarisation beyond it. The motion and its forces are only those within the cell. By the forces that set off that motion, the phonons' mean energy is 102 meV, and so the Huang–Rhys factor is 2.3. That makes the band 0.37 eV wide at half its height in the cold, and 0.37 eV at 300 K. The two states' parabolas cross 6.2 eV up, which is the classical barrier to capture without light. Any error in HSE06's gap passes into these energies.", "At a charge of 0 and −2 at least one starting structure didn't settle, or rearranged the whole cell, and is left out.", "These further numbers aren't settled. A state at a charge of −2 isn't counted, since the whole cell rearranged. If it is counted, then by r²SCAN+rVV10's own states, at +2, +1, 0, −1 and −2, (0/−2) lies 0.75 eV below the conduction-band bottom."]}, "run_times": {"this_property": ["Our DFT code, r²SCAN single point, 2 runs (12 atoms): 7 s (288 k-points) and 9 s (60 k-points) on 4 vCPUs.", "Our DFT code, r²SCAN single point with band energies, 3 runs (12 atoms): from 5 s (60 k-points, bands at 12 k-points) to 13 s (60 k-points, bands at 106 k-points) on 4 vCPUs (Intel Xeon 6975P-C), summing to 28 s.", "Our DFT code, HSE06 single point with band energies (12 atoms, 60 k-points, bands at 2 k-points): 10 min on 16 vCPUs (AMD EPYC).", "Our DFT code, r²SCAN DFPT Γ-point phonons, permittivity and Born charges with their ground state (12 atoms, 128 k-points, further k-points of its own for the field's response): 2.3 min on 4 vCPUs (Intel Xeon Platinum 8488C).", "pydefect, finite-size charge corrections, 22 runs: 2 to 10 s each on 4 vCPUs, summing to 83 s.", "Its runs, timed or not, include those on the perfect crystal, and any on an element, but not those behind its hull of competing phases."]}}